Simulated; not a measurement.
{"formula": "Rb4CdPu3O12", "space_group": "Im-3m", "property": "relaxed structure and formation energy", "method": {"name": "r²SCAN+U (U = 1 eV on Pu)", "program": "dft", "known_error": "On 18 oxides and halides of Np and Pu in our tests, each left out of the fit of its elements' energies, it missed measured formation enthalpies by 0.04 eV per atom on average, but, partly against estimated enthalpies, it put some halides 0.05 to 0.27 too low."}, "notes": ["A learned potential took the relaxation's first steps, and DFT finished it. No distortion of lower symmetry was looked for, except any that an order of spins or orbitals brings, so the crystal may be unstable against one.", "The values with spin–orbit coupling rest on a further run, with no atom moved and the spins started along c. All the others leave it out.", "The hull is built from a list of measured and predicted phases of these elements, in the same method. Most of those were relaxed by a learned potential and then loosely by DFT, which in a few left the potential's cell as it was.", "The energies of the metals with a U, and of O₂, F₂ and Cl₂, each have a shift that is fitted to measured formation enthalpies.", "The density takes Pu's mass number as 244.", "A label such as O1 counts that element's sites, in the structure's order.", "The formation energy is relative to bcc Rb, hcp Cd, Pu's fitted energy and O₂'s fitted energy.", "Our list of phases has no other structure of this formula, so none was compared.", "The moments on plutonium are the spins alone, without the orbital moment, which opposes the spin and is usually as large or larger. The real moments on plutonium, and their order, may be quite different, or they may vanish.", "Plutonium has no stable isotope, so this crystal is radioactive.", "The formation energy isn't corrected for spin–orbit coupling.", "In our tests on NpO₂ and PuO₂, the gap in r²SCAN+U was 0.9 to 1.4 eV too narrow (against the measured gaps in McCleskey et al., J. Appl. Phys. 113, 013515, 2013).", "With spin–orbit coupling a gap in r²SCAN+U is usually too narrow, so it needn't be nearer the real one than the gap without.", "r²SCAN+U can choose the wrong magnetic order, or give one to a crystal that really has none."], "caution": "Some of these results are doubtful; see the notes after them.", "structure": {"cell": {"a": 8.583}, "sites": [["Rb", "8c", 0.25, 0.25, 0.25], ["Cd", "2a", 0, 0, 0], ["Pu", "6b", 0, 0.5, 0.5], ["O", "12d", 0.25, 0, 0.5], ["O", "12e", 0.2744, 0, 0]], "relaxed_in": "r²SCAN+U (U = 1 eV on Pu)", "before_relaxation": {"source": "a calculated one from the Alexandria database", "space_group": "Im-3m", "cell": {"a": 8.651}, "sites": [["Rb", "8c", 0.25, 0.25, 0.25], ["Cd", "2a", 0, 0, 0], ["Pu", "6b", 0, 0.5, 0.5], ["O", "12d", 0.25, 0, 0.5], ["O", "12e", 0.2749, 0, 0]]}}, "values": {"formation_energy_eV_per_atom": -2.382, "energy_above_hull_meV_per_atom": 20, "band_gap_eV": 1.24, "density_g_per_cm3": 7.24, "volume_Å3_per_atom": 15.81, "magnetic_order": "antiferromagnetic", "kind_of_order_is_decided_in_this_method": true, "net_moment_μB_per_formula_unit": 0.0, "band_gap_with_spin_orbit_eV": 1.1, "dimensions_of_bonding": 3, "is_polar": false, "nearest_neighbours_Å": {"Pu–O": 1.94, "Cd–O": 2.36, "Rb–O": 3.03}, "neighbours": {"Rb": "12 O (6 at 3.03 and 6 at 3.04 Å) [RbO₁₂ cuboctahedron]", "Cd": "6 O at 2.36 Å [CdO₆ octahedron]", "Pu": "6 O (2 at 1.94 and 4 at 2.15 Å) [PuO₆ octahedron, uneven bonds]", "O1": "2 Pu at 2.15 Å (180° apart) and 4 Rb at 3.03 Å", "O2": "1 Pu at 1.94 Å, 1 Cd at 2.36 Å and 4 Rb at 3.04 Å"}, "shortest_distances_of_other_pairs_Å": {"Rb–Cd": 3.72, "Rb–Pu": 3.72}, "lowest_mixture_of_other_formulas": [{"formula": "Rb2Pu2O7", "space_group": "P-1", "share_of_atoms": 0.55, "formation_energy_eV_per_atom": -2.572, "structure_is_by_analogy": true}, {"formula": "Rb2PuO4", "space_group": "I4/mmm", "share_of_atoms": 0.35, "formation_energy_eV_per_atom": -2.441, "structure_is_from": "the Materials Project"}, {"formula": "CdO", "space_group": "Fm-3m", "share_of_atoms": 0.1, "formation_energy_eV_per_atom": -1.331, "structure_is_from": "the Materials Project"}], "energy_above_that_mixture_meV_per_atom": 20}, "notes_on_the_results": {"notes": ["Through its 6 O, Cd shares corners with 6 Pu. Through its 6 O, Pu shares corners with 2 Cd and 4 Pu (Pu–O–Pu 180°). That count leaves out Rb.", "An order of the f orbitals shifts atoms by up to 0.10 Å, which is averaged out in the structure that is given. Before that averaging, Pu has 6 O (2 at 1.94, 2 at 2.05 and 2 at 2.24 Å).", "Occupations of the f shells' natural orbitals, out of 1 for each spin, with U = 1 eV on Pu: Pu, majority 0.99, 0.98, 0.55, 0.42, 0.27, 0.23, 0.20 and minority 0.34, 0.28, 0.20, 0.16, 0.14, 0.09, 0.00. These 5f orbitals are found without spin–orbit coupling, which would mix them, so the real states are combinations of them.", "The electrons with a U may settle in several states, and this is the lowest that a search found in this cell. The orbitals with a U have less symmetry than the starting structure, and the atoms were free to follow.", "Whether the band gap is direct is left open, since the calculated cell, of 40 atoms, is nearly 8 copies of a smaller one, whose bands it folds together.", "Its band edges weren't searched for again with spin–orbit coupling, so its gap with that may be too wide."]}, "run_times": {"relaxation_and_ground_state": ["The learned potential PET-OMat, first guess at the structure, which DFT may not use (20 atoms): 8 s on 4 vCPUs (Intel Xeon).", "r²SCAN+U single point, 8 runs (20 atoms): from 17 s (3×3×3 k-mesh, light settings) to 1.7 min (3×3×3 k-mesh, spin-polarised) on 4 vCPUs (Intel Xeon), summing to 7.0 min.", "r²SCAN+U single point, 10 runs (spin-polarised): from 13 s (20 atoms, 3×3×3 k-mesh) to 1.8 min (40 atoms, 16 k-points, light settings) on 16 vCPUs, summing to 8.0 min.", "r²SCAN+U search for the lowest filling of the orbitals, 3 runs (spin-polarised, light settings): from 94 s to 11 min (both of those: 20 atoms, 2×2×2 k-mesh) on 4 vCPUs (Intel Xeon), summing to 14 min.", "r²SCAN+U relaxation, 7 runs (spin-polarised): from 44 s (20 atoms, 5×5×5 k-mesh, 2 steps) to 11 min (40 atoms, 54 k-points, 6 steps) on 16 vCPUs, summing to 29 min.", "r²SCAN+U single point with band energies, 3 runs (40 atoms, spin-polarised): from 55 s (12 k-points, bands at 14 k-points) to 6.1 min (54 k-points, bands at 77 k-points) on 16 vCPUs (Intel Xeon), summing to 13 min.", "r²SCAN+U+SOC single point with band energies (40 atoms, 12 k-points, bands at 14 k-points): 10 min on 16 vCPUs (AMD EPYC).", "Together these used 18 vCPU-hours."]}}